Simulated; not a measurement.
{"formula": "FeTiTe2", "space_group": "Pmna", "property": "relaxed structure and formation energy", "method": {"name": "r²SCAN+rVV10", "program": "dft", "known_error": "On layered crystals in our tests, it missed measured formation enthalpies by 0.08 eV per atom and volumes by 1.9% on average. Its competing phases and elements may have used any of our builds. Put on one zero, their energies agreed within 0.13 meV per atom in nine of ten, but about one magnetic run in fifty ended in another state."}, "notes": ["A learned potential took the relaxation's first steps, and DFT finished it. No distortion of lower symmetry was looked for, except any that an order of spins or orbitals brings, so the crystal may be unstable against one.", "The values with spin–orbit coupling rest on a further run, with no atom moved and the spins started along c. All the others leave it out.", "The hull is built from a list of measured and predicted phases of these elements, in the same method. Most of those were relaxed by a learned potential and then loosely by DFT, which in a few left the potential's cell as it was.", "In our tests the cohesive energies of 22 transition metals missed by 0.4 eV per atom on average, and a compound carries its elements' errors in proportion.", "The states at the Fermi level are averaged over about 0.1 eV.", "A label such as Te1 counts that element's sites, in the structure's order.", "Our list of phases has no other structure of this formula, so none was compared.", "r²SCAN+rVV10 can give a metal moments that are too large, or that the real one lacks, and can choose the wrong order.", "r²SCAN puts the magnetic metals Cr, Fe and Co too low in energy beside many of their compounds, so this crystal's energy above the hull may be too high."], "caution": "Some of these results are doubtful; see the notes after them.", "structure": {"cell": {"a": 8.177, "b": 7.254, "c": 6.506}, "sites": [["Fe", "4h", 0, 0.1238, 0.1255], ["Ti", "4e", 0.2854, 0, 0], ["Te", "4g", 0.25, 0.3147, 0.25], ["Te", "4h", 0, 0.2152, 0.7355]], "relaxed_in": "r²SCAN+rVV10", "before_relaxation": {"source": "a calculated one from the Alexandria database", "space_group": "Pmna", "cell": {"a": 7.805, "b": 7.542, "c": 6.223}, "sites": [["Fe", "4h", 0, 0.111, 0.1593], ["Ti", "4e", 0.287, 0, 0], ["Te", "4g", 0.25, 0.3132, 0.25], ["Te", "4h", 0, 0.2137, 0.7675]]}}, "values": {"formation_energy_eV_per_atom": -0.519, "energy_above_hull_meV_per_atom": 104, "cohesive_energy_eV_per_atom": 4.23, "band_gap_eV": 0.0, "states_at_fermi_level_per_eV_per_atom": 0.31, "unenhanced_sommerfeld_coefficient_mJ_per_K2_per_mol_of_atoms": 0.72, "density_g_per_cm3": 6.18, "volume_Å3_per_atom": 24.12, "magnetic_order": "antiferromagnetic", "kind_of_order_is_decided_in_this_method": false, "net_moment_μB_per_formula_unit": 0.0, "formation_energy_with_spin_orbit_eV_per_atom": -0.512, "band_gap_with_spin_orbit_eV": 0.0, "states_at_fermi_level_with_spin_orbit_per_eV_per_atom": 0.32, "dimensions_of_bonding": 2, "is_polar": false, "nearest_neighbours_Å": {"Fe–Fe": 2.43, "Fe–Te": 2.6, "Fe–Ti": 2.63}, "neighbours": {"Fe": "1 Fe at 2.43 Å, 4 Te (2 at 2.60 and 2 at 2.62 Å) and 4 Ti (2 at 2.63 and 2 at 3.13 Å) [FeTe₄ tetrahedron, angles 100 to 125°]", "Ti": "4 Fe (2 at 2.63 and 2 at 3.13 Å), 6 Te (2 at 2.80, 2 at 2.82 and 2 at 3.29 Å) and 2 Ti at 3.30 Å [TiTe₆ octahedron, uneven bonds, angles 81 to 103°]", "Te1": "2 Fe at 2.60 Å and 2 Ti at 2.82 Å", "Te2": "2 Fe at 2.62 Å and 4 Ti (2 at 2.80 and 2 at 3.29 Å)"}, "lowest_mixture_of_other_formulas": [{"formula": "TiTe2", "space_group": "P-3m1", "share_of_atoms": 0.75, "formation_energy_eV_per_atom": -0.83, "structure_is_from": "the Materials Project"}, {"formula": "Fe", "share_of_atoms": 0.25}], "energy_above_that_mixture_meV_per_atom": 104}, "notes_on_the_results": {"notes": ["Through its 4 Te, Fe shares faces with 2 Ti, edges with 1 Fe and 2 Ti, and corners with 2 Fe (Fe–Te–Fe 116°) and 2 Ti. Through its 6 Te, Ti shares faces with 2 Fe and 2 Ti, edges with 2 Fe and 2 Ti, and corners with 2 Fe and 4 Ti (Ti–Te–Ti 118°).", "The strongest bonds, judged by their lengths, form layers, and the shortest contact between those is Te–Te at 3.98 Å.", "The formation energy is relative to ferromagnetic bcc Fe, ω-Ti (lower in r²SCAN+rVV10 than its usual form) and trigonal Te.", "The magnetic order is undecided, since the lowest states are too close to rank with confidence."]}, "run_times": {"relaxation_and_ground_state": ["The learned potential PET-OMat, first guess at the structure, which DFT may not use (16 atoms): 12 s on 4 vCPUs (AMD EPYC).", "r²SCAN+rVV10 single point (16 atoms, 36 k-points, spin-polarised): 2.7 min on 4 vCPUs (Intel Xeon).", "r²SCAN+rVV10 single point (16 atoms, 96 k-points, spin-polarised, light settings): 42 s on 16 vCPUs (AMD EPYC).", "r²SCAN+rVV10 relaxation, 9 runs (spin-polarised): from 63 s to 4.7 min (both of those: 16 atoms, 120 k-points, 8 steps) on 16 vCPUs, summing to 20 min.", "r²SCAN+rVV10 single point (16 atoms, 96 k-points, light settings): 29 s on 4 vCPUs (Intel Xeon).", "r²SCAN+rVV10 single point, 20 runs (spin-polarised, light settings): from 10 s (16 atoms, 128 k-points) to 62 s (32 atoms, 48 k-points) on 16 vCPUs, summing to 11 min.", "r²SCAN+rVV10 single point with band energies (32 atoms, 120 k-points, bands at 84 k-points, spin-polarised): 2.6 min on 16 vCPUs (Intel Xeon).", "r²SCAN+rVV10 single point with density of states (32 atoms, 30 k-points, 240-point k-mesh for the density of states, spin-polarised): 65 s on 16 vCPUs (Intel Xeon).", "r²SCAN+rVV10+SOC single point with density of states (32 atoms, 30 k-points, 240-point k-mesh for the density of states): 8.4 min on 16 vCPUs (Intel Xeon).", "Together these used 12 vCPU-hours."]}}